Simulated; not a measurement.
{"material": "amorphous SiO₂/largely crystalline HfO₂ with an oxide layer of 50% La and 50% Zr, at 3.6×10¹⁴ cations/cm²", "family": "thinner and thicker dipole layers between amorphous silica and largely crystalline hafnia", "design": {"dopant": "La", "codopant": "Zr", "share": 50, "cations": 4}, "added_cations_1e14_per_cm2": {"La": 1.81, "Zr": 1.81}, "method": "Learned potentials made this structure. NEP89 quenched the two films, and PET-MAD relaxed them, and then, with every mass set to 25 u, melted the middle of the stack at 5000 K, held it at 3200 K for 4.5 ps, cooled it to 1400 K in 9 ps and then to 100 K, and relaxed it. r²SCAN at 500 eV (PAW, Γ point, dipole correction) then relaxed it for up to 12 steps, towards 0.12 eV/Å. Atoms tagged 0 stayed where the potentials put them, and those tagged 2 moved as one body. The undoped stacks' and crystalline oxides' values were calculated beforehand in the DFT code, with the same PAW files. A threshold shift is the vacuum step of a blank, which is the same stack with a layer of HfO₂, less this stack's. The blank's layer has as many cations as this one. What HSE06 adds to the blank is taken from a blank with eight. No cell was tested for whether bonds still join the silica to the hafnia.", "check_against_measurements": "At this dose the method failed its check. With La, Al and Y, mean shifts from the blank were 0.165 V off, where predicting no shift gives 0.166, though the three came out in the measured order. From the stack with no layer, which wasn't the check's zero, they were 0.05 V off. The measured values were interpolated or scaled from other doses, and the other elements and quantities are unchecked at this one. Measured with La alone, in other stacks: −55 mV for each 10¹⁴/cm² (Suarez-Segovia et al., IEEE Electron Device Letters), and −0.35 V from a cap of unknown dose (Sato et al., VLSI Symposium 2008). No measured shift was compared for Zr.", "limits": "There is no silicon channel, gate metal or fixed charge, and the layer was put at the interface by hand. The potentials have no explicit long-range electrostatics. PET-MAD's energies favour large dipoles more than r²SCAN's do, so it probably exaggerates differences between layers. The slab's free faces can set its gap. The melt's height is fixed by an assumed volume for each oxide, which the added thickness mostly repeats.", "note": "This is one small glass. Its step scatters from glass to glass by 0.6 to 1.2 V, depending on the layer, so only the mean of many is a prediction. A state's shares are as the DFT code divides it among the atoms, and another division would give other shares.", "zero_of_the_shifts": "The blank only adds HfO₂ to HfO₂, which should shift nothing, yet its vacuum step lies 0.21 ± 0.05 V from that of the stack with no layer, for an unknown cause. So the zero of these shifts is unsure by about that much, and those from the blank were mostly more negative than the measured ones.", "threshold_shift_of_all_cells_V": {"mean": -0.257, "standard_error": 0.071, "cells": 127, "mean_from_the_stack_with_no_layer": -0.046}, "r2SCAN": {"vacuum_step_hafnia_less_silica_eV": -0.919, "slab_gap_eV": 3.822, "highest_filled_state_shares": {"Si": 0.03, "O": 0.94, "Hf": 0.01, "La": 0.02, "Zr": 0.01}, "lowest_empty_state_shares": {"Si": 0.0, "O": 0.45, "Hf": 0.54, "La": 0.01, "Zr": 0.0}, "threshold_shift_V": -0.427, "largest_force_left_eV_per_angstrom": 0.119, "dopants": {"La": {"effective_coordination_number": 4.34, "oxygen_bond_angstrom": 2.391, "share_of_its_oxygens_on_Si": 0.44, "share_of_its_oxygens_on_Hf": 0.44}, "Zr": {"effective_coordination_number": 4.0, "oxygen_bond_angstrom": 1.998, "share_of_its_oxygens_on_Si": 0.62, "share_of_its_oxygens_on_Hf": 0.25}}, "Si_O_Si_bridges": 42, "oxygens_on_one_Si": 12, "O_O_bonds": 0}, "structure_from_the_learned_potentials": {"cell_angstrom": [10.5, 10.5, 28.0], "elements": "Si O Si O O Si Si O Si O O O O Si O Si O O O O Si O Si O O Si Si Si O O O O Si O O Si O O O Si O O O Si O Si O O O O O O O Si Si O O O O O O O Si Si Si O Si O O Si O O Hf Hf Hf Hf Hf O O O Hf Hf O Hf Hf O O O O O O Hf O O O O O O Hf Hf O Hf O O O O O O Hf O O O Hf O Hf O Hf Hf O O O O O Hf O Hf O O O O O Hf Hf O Hf Hf O O O O O O O O La O La O O O O Zr O Zr O", "tags": "11110010100100000000010111100001010100101010001010110011000111111111001122212222211122112112121211111212111212122212112122121212122112212111212211111111111", "positions_angstrom": [[7.863, 5.161, 8.899], [4.336, 2.59, 12.127], [0.529, 1.643, 11.051], [10.107, 1.753, 12.363], [0.617, 8.298, 5.738], [5.634, 7.336, 8.418], [7.044, 5.1, 11.974], [6.863, 6.361, 8.868], [4.079, 6.16, 12.666], [8.092, 10.269, 7.814], [0.619, 5.64, 5.873], [4.886, 7.996, 9.674], [3.835, 1.949, 5.247], [0.667, 4.243, 6.703], [4.625, 6.351, 7.592], [8.202, 0.136, 6.219], [4.425, 3.103, 7.489], [7.179, 9.641, 5.407], [0.771, 4.534, 8.302], [8.822, 2.155, 8.448], [4.677, 1.736, 8.327], [7.689, 4.718, 10.467], [8.435, 2.931, 7.081], [2.351, 9.027, 9.896], [7.235, 3.756, 12.793], [1.155, 4.318, 9.86], [3.309, 2.626, 10.93], [1.352, 7.004, 6.333], [7.817, 1.752, 6.096], [5.42, 7.312, 5.246], [9.778, 3.491, 6.381], [10.347, 8.213, 9.718], [3.579, 0.453, 5.89], [1.013, 7.72, 14.599], [2.006, 3.444, 6.271], [3.71, 8.552, 10.661], [9.753, 10.49, 5.739], [1.272, 7.04, 7.967], [3.454, 7.37, 11.742], [5.799, 8.831, 5.812], [4.377, 9.894, 11.302], [2.869, 7.014, 5.785], [2.679, 3.981, 10.285], [7.788, 0.97, 8.862], [6.238, 1.427, 8.651], [0.658, 9.84, 6.235], [9.272, 5.953, 8.62], [2.009, 0.063, 5.68], [6.86, 8.646, 12.552], [0.725, 9.852, 7.844], [7.755, 0.446, 10.388], [0.385, 10.112, 13.44], [3.978, 0.544, 7.468], [3.627, 3.347, 6.093], [7.616, 7.669, 13.585], [0.344, 0.292, 10.206], [5.976, 8.555, 7.405], [4.214, 4.76, 5.494], [7.401, 4.099, 7.604], [5.499, 5.686, 11.958], [10.494, 4.2, 15.509], [3.884, 1.778, 9.699], [10.458, 8.914, 14.417], [0.131, 6.716, 9.136], [0.132, 1.196, 13.785], [5.531, 6.317, 17.591], [0.854, 9.464, 9.413], [9.023, 8.346, 14.025], [4.566, 9.791, 5.329], [4.319, 6.324, 5.989], [0.275, 3.03, 10.275], [7.872, 6.28, 12.801], [6.945, 4.389, 21.222], [9.532, 2.636, 22.321], [4.282, 9.638, 22.314], [4.654, 8.432, 15.24], [9.534, 9.635, 22.318], [8.385, 0.889, 22.746], [5.536, 6.137, 20.738], [2.814, 6.138, 20.933], [1.698, 4.389, 21.225], [4.137, 5.887, 19.057], [2.591, 4.453, 19.235], [1.353, 7.816, 16.562], [9.531, 6.134, 22.32], [5.576, 4.392, 22.697], [6.891, 8.007, 19.104], [3.958, 9.794, 14.129], [0.325, 7.891, 22.687], [8.04, 5.65, 16.773], [6.772, 7.686, 15.016], [1.698, 7.889, 21.217], [0.743, 5.806, 10.364], [8.384, 4.389, 22.749], [4.315, 2.191, 14.942], [0.325, 4.384, 22.695], [1.139, 8.891, 18.345], [9.905, 1.22, 17.801], [0.327, 2.442, 16.333], [6.238, 9.898, 18.581], [4.505, 0.532, 18.401], [6.947, 7.884, 21.219], [3.119, 4.932, 13.038], [2.811, 2.641, 20.937], [7.576, 2.762, 16.942], [2.068, 0.884, 19.135], [4.284, 6.784, 14.21], [0.287, 2.631, 20.739], [3.235, 2.583, 18.666], [8.066, 6.135, 20.927], [5.655, 8.942, 16.924], [5.532, 2.647, 20.738], [6.948, 0.889, 21.219], [2.811, 9.639, 20.926], [8.478, 2.625, 18.711], [5.574, 0.89, 22.686], [6.411, 4.437, 17.191], [10.074, 5.378, 16.999], [8.385, 7.882, 22.746], [0.07, 9.614, 15.945], [8.06, 2.64, 20.932], [3.135, 7.892, 22.744], [4.656, 3.914, 18.057], [4.282, 2.64, 22.323], [1.595, 5.934, 16.921], [1.696, 0.888, 21.219], [7.985, 9.519, 17.413], [3.135, 0.887, 22.745], [3.521, 7.767, 19.119], [0.284, 9.64, 20.733], [5.576, 7.889, 22.69], [9.873, 9.758, 17.811], [3.034, 9.643, 18.558], [3.134, 4.392, 22.754], [4.283, 6.139, 22.323], [7.324, 7.535, 17.115], [5.534, 9.634, 20.73], [7.289, 4.212, 19.13], [1.52, 1.79, 14.438], [10.091, 3.73, 18.054], [0.29, 6.134, 20.74], [9.723, 7.487, 17.209], [0.325, 0.884, 22.693], [8.058, 9.636, 20.937], [6.938, 2.497, 14.494], [2.21, 2.687, 16.996], [3.377, 4.329, 15.183], [7.295, 0.983, 19.15], [5.708, 4.342, 15.373], [3.094, 8.804, 16.596], [2.096, 1.68, 11.582], [6.312, 10.276, 11.649], [9.534, 1.551, 14.918], [3.705, 1.164, 13.505], [5.978, 0.826, 13.203]]}, "structure_after_r2SCAN": {"cell_angstrom": [10.5, 10.5, 28.0], "elements": "Si O Si O O Si Si O Si O O O O Si O Si O O O O Si O Si O O Si Si Si O O O O Si O O Si O O O Si O O O Si O Si O O O O O O O Si Si O O O O O O O Si Si Si O Si O O Si O O Hf Hf Hf Hf Hf O O O Hf Hf O Hf Hf O O O O O O Hf O O O O O O Hf Hf O Hf O O O O O O Hf O O O Hf O Hf O Hf Hf O O O O O Hf O Hf O O O O O Hf Hf O Hf Hf O O O O O O O O La O La O O O O Zr O Zr O", "tags": "11110010100100000000010111100001010100101010001010110011000111111111001122212222211122112112121211111212111212122212112122121212122112212111212211111111111", "positions_angstrom": [[7.865, 5.15, 8.85], [4.15, 2.528, 12.314], [0.496, 1.59, 10.982], [10.235, 1.542, 12.407], [0.617, 8.298, 5.738], [5.634, 7.336, 8.418], [7.079, 4.876, 11.845], [6.863, 6.361, 8.868], [4.193, 6.035, 12.538], [8.092, 10.269, 7.814], [0.619, 5.64, 5.873], [4.954, 8.092, 9.686], [3.835, 1.949, 5.247], [0.667, 4.243, 6.703], [4.625, 6.351, 7.592], [8.202, 0.136, 6.219], [4.425, 3.103, 7.489], [7.179, 9.641, 5.407], [0.771, 4.534, 8.302], [8.822, 2.155, 8.448], [4.677, 1.736, 8.327], [7.713, 4.555, 10.344], [8.435, 2.931, 7.081], [2.33, 8.999, 9.921], [7.179, 3.521, 12.653], [1.117, 4.283, 9.876], [3.277, 2.566, 10.98], [1.352, 7.004, 6.333], [7.817, 1.752, 6.096], [5.42, 7.312, 5.246], [9.778, 3.491, 6.381], [10.326, 8.181, 9.705], [3.579, 0.453, 5.89], [1.492, 7.384, 14.293], [2.006, 3.444, 6.271], [3.698, 8.536, 10.676], [9.753, 10.49, 5.739], [1.272, 7.04, 7.967], [3.54, 7.289, 11.695], [5.799, 8.831, 5.812], [4.35, 9.836, 11.416], [2.869, 7.014, 5.785], [2.632, 3.906, 10.294], [7.788, 0.97, 8.862], [6.238, 1.427, 8.651], [0.658, 9.84, 6.235], [9.266, 5.952, 8.576], [2.009, 0.063, 5.68], [7.173, 8.444, 12.515], [0.725, 9.852, 7.844], [7.813, 0.337, 10.337], [0.696, 9.77, 13.169], [3.978, 0.544, 7.468], [3.627, 3.347, 6.093], [7.962, 7.372, 13.434], [0.236, 0.26, 10.125], [5.976, 8.555, 7.405], [4.214, 4.76, 5.494], [7.401, 4.099, 7.604], [5.561, 5.528, 11.752], [10.969, 3.724, 15.326], [4.043, 1.825, 9.777], [10.871, 8.516, 14.131], [0.125, 6.688, 9.122], [0.473, 0.819, 13.662], [6.102, 5.789, 17.607], [0.825, 9.434, 9.405], [9.451, 7.897, 13.754], [4.566, 9.791, 5.329], [4.319, 6.324, 5.989], [0.183, 3.036, 10.329], [8.012, 5.991, 12.62], [7.685, 3.849, 21.15], [10.273, 2.096, 22.248], [5.022, 9.098, 22.241], [5.186, 8.015, 15.184], [10.275, 9.096, 22.246], [9.126, 0.349, 22.674], [6.276, 5.597, 20.665], [3.554, 5.598, 20.861], [2.439, 3.849, 21.152], [4.695, 5.357, 19.007], [3.094, 3.949, 19.112], [1.804, 7.396, 16.273], [10.272, 5.595, 22.248], [6.316, 3.852, 22.625], [7.628, 7.508, 19.01], [4.665, 9.475, 14.135], [1.066, 7.351, 22.614], [8.535, 5.141, 16.618], [7.235, 7.315, 14.916], [2.439, 7.349, 21.145], [0.722, 5.784, 10.358], [9.124, 3.849, 22.676], [4.782, 1.725, 14.838], [1.065, 3.844, 22.622], [1.616, 8.536, 18.033], [10.467, 0.735, 17.65], [0.84, 1.997, 16.218], [6.808, 9.386, 18.513], [5.079, -0.033, 18.286], [7.688, 7.344, 21.146], [3.156, 4.885, 12.899], [3.552, 2.101, 20.864], [8.06, 2.24, 16.84], [2.684, 0.374, 19.046], [4.644, 6.475, 14.08], [1.027, 2.091, 20.666], [3.728, 2.092, 18.52], [8.806, 5.595, 20.854], [6.068, 8.302, 16.991], [6.273, 2.107, 20.665], [7.689, 0.349, 21.146], [3.552, 9.1, 20.853], [9.042, 2.105, 18.574], [6.315, 0.35, 22.613], [6.926, 3.91, 17.156], [10.572, 4.907, 16.809], [9.126, 7.342, 22.674], [0.466, 9.164, 15.673], [8.801, 2.1, 20.86], [3.875, 7.352, 22.672], [5.269, 3.373, 18.173], [5.022, 2.1, 22.251], [2.066, 5.51, 16.621], [2.436, 0.348, 21.147], [8.401, 9.053, 17.145], [3.875, 0.347, 22.672], [3.906, 7.211, 19.017], [1.024, 9.1, 20.661], [6.316, 7.349, 22.617], [10.303, 9.286, 17.541], [3.553, 9.11, 18.384], [3.875, 3.852, 22.682], [5.024, 5.599, 22.25], [7.818, 7.017, 17.028], [6.275, 9.094, 20.658], [7.949, 3.711, 19.04], [1.934, 1.317, 14.249], [10.633, 3.258, 17.878], [1.031, 5.594, 20.668], [10.221, 7.024, 17.004], [1.066, 0.344, 22.62], [8.798, 9.096, 20.864], [7.322, 2.136, 14.315], [2.747, 2.229, 16.822], [3.793, 3.899, 14.829], [7.978, 0.41, 19.061], [6.123, 3.88, 15.366], [3.565, 8.339, 16.422], [2.067, 1.532, 11.366], [6.437, 9.926, 11.467], [9.972, 1.098, 14.89], [4.044, 0.746, 13.425], [6.211, 0.702, 12.812]]}, "run_times": ["melt and quench of 2 cells with the learned potential PET-MAD, 64 runs (155 atoms): 3,767 to 5,596 s each on 4 vCPUs (AMD EPYC, Intel Xeon).", "r²SCAN relaxation, 128 runs (155 atoms): 109 to 782 s each on 16 vCPUs (AMD EPYC, Intel Xeon).", "HSE06 single point, 3 runs (155 atoms): 532 to 714 s each on 16 vCPUs (AMD EPYC, Intel Xeon)."]}